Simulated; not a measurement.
{"formula": "Fr2Zr(PO4)2", "space_group": "P-3m1", "property": "relaxed structure and formation energy", "method": {"name": "r²SCAN", "program": "dft", "known_error": "On oxides and halides in our tests, it missed measured formation enthalpies by 0.07 eV per atom and volumes by 1% on average."}, "notes": ["The values with spin–orbit coupling rest on a further run, with no atom moved. All the others leave it out.", "The hull is built from a list of measured and predicted phases of these elements, in the same method. Most of those were relaxed by a learned potential and then loosely by DFT, which in a few left the potential's cell as it was.", "A label such as O1 counts that element's sites, in the structure's order.", "Nearly all the compounds of Fr from which the hull is built are copies of like elements' compounds, so a missing competing phase is likelier than usual.", "Francium has no stable isotope, so this crystal is radioactive.", "The gap in r²SCAN is typically 20 to 30% too narrow, by our tests."], "structure": {"cell": {"a": 5.478, "c": 9.646}, "sites": [["Fr", "2d", "1/3", "2/3", 0.342], ["Zr", "1a", 0, 0, 0], ["P", "2d", "1/3", "2/3", 0.8221], ["O", "2d", "1/3", "2/3", 0.6652], ["O", "6i", 0.1802, 0.8198, 0.877]], "relaxed_in": "r²SCAN", "before_relaxation": {"source": "a guess, made by putting other elements into another crystal's structure, with its cell estimated from like compounds, by learned potentials and a fit to DFT's volumes", "space_group": "P-3", "cell": {"a": 5.449, "c": 9.672}, "sites": [["Fr", "2d", "1/3", "2/3", 0.3446], ["Zr", "1a", 0, 0, 0], ["P", "2d", "1/3", "2/3", 0.8193], ["O", "2d", "1/3", "2/3", 0.6612], ["O", "6g", 0.1353, 0.3601, 0.8748]]}}, "values": {"formation_energy_eV_per_atom": -2.789, "energy_above_hull_meV_per_atom": 0, "band_gap_eV": 4.76, "gap_is_direct": false, "least_direct_gap_eV": 4.78, "density_g_per_cm3": 4.82, "volume_Å3_per_atom": 19.28, "magnetic_order": "none", "formation_energy_with_spin_orbit_eV_per_atom": -2.79, "band_gap_with_spin_orbit_eV": 4.74, "least_direct_gap_with_spin_orbit_eV": 4.74, "dimensions_of_bonding": 3, "is_polar": false, "nearest_neighbours_Å": {"P–O": 1.51, "Zr–O": 2.08, "Fr–O": 3.12}, "neighbours": {"Fr": "10 O (1 at 3.12, 3 at 3.16 and 6 at 3.46 Å)", "Zr": "6 O at 2.08 Å [ZrO₆ octahedron]", "P": "4 O (1 at 1.51 and 3 at 1.55 Å)", "O1": "1 P at 1.51 Å and 4 Fr (1 at 3.12 and 3 at 3.16 Å)", "O2": "1 P at 1.55 Å, 1 Zr at 2.08 Å (P–O–Zr 165°) and 2 Fr at 3.46 Å"}, "shortest_distances_of_other_pairs_Å": {"Fr–P": 3.54}, "lowest_mixture_of_other_formulas": [{"formula": "FrZr2(PO4)3", "space_group": "R-3c", "share_of_atoms": 0.554, "formation_energy_eV_per_atom": -2.955, "structure_is_by_analogy": true}, {"formula": "Fr4P2O7", "space_group": "P6_3/mmc", "share_of_atoms": 0.4, "formation_energy_eV_per_atom": -2.352, "structure_is_by_analogy": true}, {"formula": "ZrO2", "space_group": "P2_1/c", "share_of_atoms": 0.046, "formation_energy_eV_per_atom": -3.742, "structure_is_from": "the Materials Project"}], "energy_above_that_mixture_meV_per_atom": -39}, "notes_on_the_results": {"notes": ["DFT reaches this structure both by itself and after a learned potential has taken the relaxation's first steps. No distortion of lower symmetry was looked for, except any that an order of spins or orbitals brings, so the crystal may be unstable against one.", "The crystal's relaxation began in space group P-3 with 13 atoms in the primitive cell, and ended within 0.03 Å of the higher symmetry of space group P-3m1.", "Through its 6 O, Zr shares corners with 6 P. Through its 4 O, P shares corners with 3 Zr. That count leaves out Fr.", "The formation energy is relative to bcc Fr (a calculated form, as the solid has never been made), ω-Zr (lower in r²SCAN than its usual form), black P (measured enthalpies usually start from red P or else from white P, which lies higher) and O₂ molecules.", "No other structure of this formula was found to lie lower.", "No moments survive from a start with parallel spins.", "The band gap is indirect, from L to Γ. The least direct gap lies at Γ."]}, "run_times": {"relaxation_and_ground_state": ["The learned potential PET-MAD, first guess at the structure, which DFT may not use (13 atoms): 15 s on 4 vCPUs (Intel Xeon).", "r²SCAN single point, 3 runs (13 atoms): from 9 s (32 k-points) to 51 s (48 k-points, spin-polarised) on 4 vCPUs (Intel Xeon), summing to 96 s.", "r²SCAN relaxation, 2 runs (13 atoms): 99 s (32 k-points, 12 steps) and 1.8 min (48 k-points, 11 steps) on 4 vCPUs (Intel Xeon).", "r²SCAN relaxation (13 atoms, 196 k-points, 2 steps): 25 s on 16 vCPUs (Intel Xeon).", "r²SCAN single point with band energies (13 atoms, 48 k-points, bands at 65 k-points): 17 s on 16 vCPUs (Intel Xeon).", "r²SCAN single point with band energies (13 atoms, 48 k-points, bands at 25 k-points): 19 s on 4 vCPUs (Intel Xeon).", "r²SCAN+SOC single point with band energies (13 atoms, 32 k-points, bands at 9 k-points): 40 s on 16 vCPUs (Intel Xeon).", "Together these used 44 vCPU-minutes."]}}